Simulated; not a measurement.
{"formula": "Na3In3USe8", "space_group": "R-3m", "property": "electric field gradients and quadrupole couplings", "method": {"name": "r²SCAN+rVV10", "program": "dft", "known_error": "In our tests on 74 crystals, none a known magnet or with a U, 83 quadrupole couplings lay typically 10% from the measured ones, but small ones can be far off, and in four salts with nearly degenerate d orbitals Fe's Mössbauer splittings were mostly 1.6 to 3 times too large."}, "notes": ["The gradients are for atoms at rest. Vzz is the tensor's principal value of largest size. A coupling is the size of eQVzz/h, for the isotope's tabulated quadrupole moment Q (Stone, IAEA, INDC(NDS)-0833, 2021). A site's number counts its element's sites in the structure's order.", "Spin–orbit coupling is left out, which can move the gradients at and beside In and U. In our tests it moved some heavy elements' by next to nothing, and Bi's in Bi₂Se₃ by over half.", "The gradients are those of the magnetic state, whose order, uneven filling of the orbitals or slight distortion can give a site a gradient or an asymmetry that the structure's symmetry forbids. Where it makes a site's atoms differ, the largest is given. An NQR line leaves out the hyperfine field of that order, which would split it.", "The remaining notes are on the crystal's structure and ground state.", "A partly filled 5f shell has several states in r²SCAN, and a calculation can end in one that is up to 0.1 eV per atom above the lowest, with another gap and another ranking of the magnetic orders.", "The ground state's moments on uranium are the spins alone, without the orbital moments that spin–orbit coupling brings. The real moments on uranium, and their order, may be quite different, or they may vanish.", "r²SCAN puts the filled 5f levels of uranium too high and the empty ones too low, so the real gap may be much wider than r²SCAN's.", "r²SCAN+rVV10 can choose the wrong magnetic order, or give one to a crystal that really has none."], "caution": "The crystal's structure or ground state is in some doubt; see the notes after the results.", "values": {"sites": {"Na": {"Vzz_1e21_V_per_m2": 0.24, "asymmetry": 0.62, "isotope": "23Na", "quadrupole_coupling_size_MHz": 0.603, "highest_NQR_line_MHz": 0.32}, "In": {"Vzz_1e21_V_per_m2": -1.59, "asymmetry": 0.58, "isotope": "115In", "quadrupole_coupling_size_MHz": 29.6, "highest_NQR_line_MHz": 4.8}, "U": {"Vzz_1e21_V_per_m2": null}, "Se1": {"Vzz_1e21_V_per_m2": -4.96, "asymmetry": 0.0}, "Se2": {"Vzz_1e21_V_per_m2": -15.7, "asymmetry": 0.28}}}, "structure": {"cell": {"a": 7.956, "c": 20.928}, "sites": [["Na", "9d", 0.5, 0, 0.5], ["In", "9e", 0.5, 0, 0], ["U", "3a", 0, 0, 0], ["Se", "6c", 0, 0, 0.2609], ["Se", "18h", 0.1708, 0.8292, 0.0772]], "relaxed_in": "r²SCAN+rVV10", "starting_structure": "a calculated one from the Alexandria database"}, "ground_state": {"method": "r²SCAN+rVV10", "program": "dft", "energy_above_hull_meV_per_atom": 41, "magnetic_order": "antiferromagnetic", "kind_of_order_is_decided_in_this_method": false}, "notes_on_the_results": {"notes": ["In 10²¹ V/m², Vzz comes out as +7.6 (asymmetry 0.03) at U. That isn't given as a value, since the f shell may be partly filled, and this calculation can't be relied on for which of its orbitals are filled.", "By Löwdin's projections, In's p orbital along the axis of Vzz holds 0.52 electrons, and the two across it 0.54 each on average. These counts move charge from anions to cations, so they compare only between sites with like neighbours, and to about 0.03 electron. In our tests an imbalance of under 0.2 electron followed the gradient poorly.", "The remaining notes are on the crystal's structure and ground state.", "The magnetic order is undecided, since the states that were compared may fill their orbitals differently."]}, "run_times": {"this_property": ["r²SCAN+rVV10 single point with electric field gradients (30 atoms, 64 k-points, spin-polarised): 2.6 min on 16 vCPUs (Intel Xeon).", "r²SCAN+rVV10 single point (30 atoms, 64 k-points, spin-polarised): 2.1 min on 16 vCPUs (Intel Xeon).", "Together these used 74 vCPU-minutes."]}}